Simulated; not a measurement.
{"material": "amorphous SiO₂/largely crystalline HfO₂ with an oxide layer of 75% W and 25% Mo", "family": "dipole layers between amorphous silica and largely crystalline hafnia", "design": {"dopant": "W", "codopant": "Mo", "share": 25}, "added_cations_1e14_per_cm2": {"Mo": 1.81, "W": 5.44}, "method": "Learned potentials made this structure. NEP89 quenched the two films, and PET-MAD relaxed them, and then, with every mass set to 25 u, melted the middle of the stack at 5000 K, held it at 3200 K for 4.5 ps, cooled it to 1400 K in 9 ps and then to 100 K, and relaxed it. r²SCAN at 500 eV (PAW, Γ point, dipole correction) then relaxed it for up to 12 steps, towards 0.12 eV/Å. Atoms tagged 0 stayed where the potentials put them, and those tagged 2 moved as one body. The undoped stacks' and crystalline oxides' values were calculated beforehand in the DFT code, with the same PAW files. A threshold shift is the vacuum step of a blank, which is the same stack with a layer of HfO₂, less this stack's.", "check_against_measurements": "This method missed its check: for six elements, differences between mean shifts were 0.32 V off, where 0.25 was allowed and predicting no change gives 0.44. That supports a large change's direction, and not its size. The other quantities are unchecked. No measured shift was compared for Mo. No measured shift was compared for W.", "limits": "There is no silicon channel, gate metal or fixed charge, and the layer was put at the interface by hand. The potentials have no explicit long-range electrostatics. PET-MAD's energies favour large dipoles more than r²SCAN's do, so it probably exaggerates differences between layers. The slab's free faces can set its gap. The melt's height is fixed by an assumed volume for each oxide, which the added thickness mostly repeats.", "note": "This is one small glass. Its step scatters from glass to glass by 0.6 to 1.2 V, depending on the layer, so only the mean of many is a prediction. A state's shares are as the DFT code divides it among the atoms, and another division would give other shares.", "zero_of_the_shifts": "The blank only adds HfO₂ to HfO₂, which should shift nothing, yet its vacuum step lies 0.26 ± 0.05 V from that of the stack with no layer, for an unknown cause. So the zero of these shifts is unsure by about that much, and those from the blank were mostly more negative than the measured ones. This layer's mean shift is negative from the blank and positive from the stack with no layer, so the calculation doesn't show which way it moves a threshold.", "threshold_shift_of_all_cells_V": {"mean": -0.197, "standard_error": 0.074, "cells": 125, "mean_from_the_stack_with_no_layer": 0.069}, "r2SCAN": {"vacuum_step_hafnia_less_silica_eV": -1.765, "slab_gap_eV": 2.475, "highest_filled_state_shares": {"O": 0.97, "Si": 0.0, "Hf": 0.0, "W": 0.03, "Mo": 0.0}, "lowest_empty_state_shares": {"O": 0.37, "Si": 0.0, "Hf": 0.04, "W": 0.03, "Mo": 0.55}, "threshold_shift_V": -0.141, "largest_force_left_eV_per_angstrom": 0.106, "dopants": {"Mo": {"effective_coordination_number": 4.07, "oxygen_bond_angstrom": 1.795, "share_of_its_oxygens_on_Si": 0.0, "share_of_its_oxygens_on_Hf": 0.38}, "W": {"effective_coordination_number": 4.65, "oxygen_bond_angstrom": 1.836, "share_of_its_oxygens_on_Si": 0.07, "share_of_its_oxygens_on_Hf": 0.66}}, "Si_O_Si_bridges": 47, "oxygens_on_one_Si": 2, "O_O_bonds": 0}, "structure_from_the_learned_potentials": {"cell_angstrom": [10.5, 10.5, 31.0], "elements": "O O O O O Si O Si O O O O Si O Si O Si O Si O O O O Si O Si Si Si O Si O O O Si O Si Si O Si Si O O Si O O Si O Si O O O O O O O Si Si O O O O Si O O O O O O Si O O Si O Hf O O O O Hf Hf O O Hf O O Hf O O Hf O Hf O O O O O Hf O Hf O O O O O O O Hf O O O Hf Hf Hf O O Hf O Hf Hf O O O Hf Hf Hf O O O O O O Hf Hf Hf O O Hf O O O O O O Hf W O O W W O O O W Mo O O O O O O O W Mo O O O W O O O O O O O O O", "tags": "00010111010101100110000000010110111000000010110111001100010111111011110112222121121122112121222212112222122121122112121222111122211211121111121211111111111111111111111111111111", "positions_angstrom": [[1.98, 3.914, 8.054], [7.871, 2.614, 8.172], [5.545, 5.747, 6.676], [5.174, 8.15, 10.559], [4.013, 0.08, 6.096], [1.524, 1.549, 12.019], [3.469, 5.187, 10.483], [0.804, 4.65, 11.814], [9.98, 6.447, 5.294], [8.795, 2.603, 12.982], [4.756, 4.007, 8.444], [8.349, 1.348, 10.32], [0.583, 4.335, 8.784], [7.141, 9.644, 10.066], [3.977, 8.726, 11.495], [0.914, 9.46, 9.033], [7.845, 2.907, 6.557], [1.14, 3.096, 11.981], [2.077, 10.451, 9.611], [8.814, 4.104, 6.036], [8.344, 1.584, 5.721], [6.611, 7.559, 8.353], [1.002, 4.284, 5.64], [5.262, 9.753, 6.712], [1.362, 9.98, 6.52], [8.335, 0.04, 6.244], [10.143, 5.045, 6.135], [9.283, 1.09, 13.291], [5.351, 8.254, 6.088], [5.76, 4.451, 12.412], [5.147, 0.352, 18.08], [2.798, 0.661, 8.347], [9.877, 4.973, 12.506], [7.341, 0.368, 11.133], [3.096, 1.33, 12.48], [9.176, 7.733, 5.933], [5.084, 4.227, 6.874], [10.095, 8.07, 7.229], [2.203, 3.553, 6.466], [0.196, 9.522, 7.585], [6.27, 3.27, 6.306], [4.989, 9.603, 8.299], [4.536, 1.871, 11.888], [9.394, 0.018, 7.499], [0.338, 0.86, 12.893], [4.507, 4.047, 9.994], [2.123, 1.965, 6.161], [3.321, 5.92, 11.942], [8.209, 0.106, 12.514], [5.15, 3.008, 12.892], [6.756, 10.362, 6.583], [8.835, 9.25, 5.315], [3.022, 7.472, 11.766], [5.819, 0.892, 11.527], [10.26, 2.956, 8.956], [2.582, 0.539, 6.748], [6.294, 7.138, 6.806], [3.165, 9.758, 10.562], [7.734, 7.048, 6.125], [5.874, 4.398, 10.787], [8.489, 3.851, 10.63], [8.594, 4.03, 12.251], [7.27, 4.707, 12.904], [1.972, 5.384, 12.623], [1.327, 1.034, 10.51], [10.331, 5.324, 7.737], [4.061, 2.569, 10.491], [0.748, 5.037, 10.227], [8.75, 2.686, 9.524], [4.677, 5.598, 12.803], [3.7, 4.014, 6.058], [5.997, 8.753, 9.313], [5.013, 4.671, 21.338], [1.808, 7.287, 24.178], [5.305, 0.604, 25.706], [0.057, 0.918, 23.879], [5.304, 3.412, 25.644], [1.95, 4.769, 21.536], [8.808, 2.037, 24.173], [5.139, 0.719, 20.19], [1.875, 8.468, 19.989], [1.805, 0.605, 25.701], [3.505, 3.45, 21.573], [8.896, 10.112, 21.787], [5.309, 8.665, 25.652], [5.309, 7.288, 24.182], [9.272, 0.93, 14.931], [1.67, 2.257, 22.033], [3.558, 9.953, 25.277], [1.722, 7.454, 22.099], [0.059, 9.955, 25.275], [4.235, 9.408, 19.822], [3.557, 0.919, 23.886], [8.808, 5.852, 25.703], [5.303, 5.851, 25.706], [7.062, 8.696, 23.701], [0.132, 8.854, 21.548], [0.057, 6.171, 23.884], [8.92, 1.046, 20.227], [4.244, 5.124, 16.687], [1.806, 5.851, 25.699], [3.557, 6.172, 23.883], [1.804, 3.412, 25.638], [7.057, 6.172, 23.89], [0.33, 2.17, 19.947], [3.551, 3.441, 23.688], [0.055, 4.701, 25.268], [5.349, 7.531, 22.028], [0.057, 8.692, 23.698], [3.618, 6.791, 20.278], [0.178, 3.647, 21.448], [3.553, 4.701, 25.27], [5.306, 2.037, 24.177], [8.782, 2.342, 21.993], [10.282, 7.345, 20.142], [7.059, 9.954, 25.282], [0.037, 10.29, 20.057], [1.806, 2.036, 24.17], [7.063, 9.159, 21.697], [1.811, 8.663, 25.647], [8.806, 3.413, 25.642], [0.052, 3.442, 23.685], [2.997, 8.759, 18.332], [5.54, 6.339, 20.294], [1.647, 6.336, 20.123], [5.914, 5.199, 18.616], [7.055, 3.446, 23.691], [7.058, 0.922, 23.892], [8.809, 8.664, 25.655], [6.501, 6.533, 15.85], [10.351, 2.451, 17.106], [7.056, 4.702, 25.274], [6.946, 3.402, 21.35], [3.534, 8.588, 21.55], [7.984, 3.21, 16.96], [8.812, 0.606, 25.703], [9.542, 4.073, 18.206], [1.939, 10.194, 21.723], [5.371, 2.207, 21.983], [3.358, 1.758, 20.365], [5.217, 10.048, 21.895], [3.566, 8.695, 23.696], [4.705, 7.64, 17.854], [8.809, 7.291, 24.183], [5.342, 0.548, 16.31], [3.356, 4.019, 19.141], [8.396, 3.107, 19.758], [1.646, 0.876, 20.3], [8.805, 1.654, 16.604], [1.911, 6.894, 17.999], [10.136, 5.302, 16.754], [9.508, 5.252, 21.622], [3.414, 9.341, 14.636], [4.891, 6.739, 16.273], [1.145, 7.032, 15.086], [1.917, 9.411, 13.87], [3.91, 7.458, 14.894], [7.192, 5.391, 21.173], [8.78, 7.687, 22.091], [3.954, 0.68, 15.047], [8.548, 5.779, 18.877], [0.524, 6.898, 16.666], [4.822, 3.791, 18.208], [2.771, 9.258, 16.42], [5.745, 2.727, 19.491], [4.426, 9.294, 12.951], [8.653, 6.453, 20.52], [9.999, 8.244, 16.976], [6.932, 1.185, 15.862], [7.077, 0.278, 20.266], [0.466, 4.698, 19.513], [8.644, 0.668, 18.078], [2.214, 0.274, 18.735], [5.511, 9.351, 15.85], [4.759, 2.563, 16.935], [7.183, 7.722, 20.156]]}, "structure_after_r2SCAN": {"cell_angstrom": [10.5, 10.5, 31.0], "elements": "O O O O O Si O Si O O O O Si O Si O Si O Si O O O O Si O Si Si Si O Si O O O Si O Si Si O Si Si O O Si O O Si O Si O O O O O O O Si Si O O O O Si O O O O O O Si O O Si O Hf O O O O Hf Hf O O Hf O O Hf O O Hf O Hf O O O O O Hf O Hf O O O O O O O Hf O O O Hf Hf Hf O O Hf O Hf Hf O O O Hf Hf Hf O O O O O O Hf Hf Hf O O Hf O O O O O O Hf W O O W W O O O W Mo O O O O O O O W Mo O O O W O O O O O O O O O", "tags": "00010111010101100110000000010110111000000010110111001100010111111011110112222121121122112121222212112222122121122112121222111122211211121111121211111111111111111111111111111111", "positions_angstrom": [[1.98, 3.914, 8.054], [7.871, 2.614, 8.172], [5.545, 5.747, 6.676], [5.212, 8.145, 10.554], [4.013, 0.08, 6.096], [1.541, 1.522, 12.006], [3.435, 4.992, 10.521], [0.799, 4.615, 11.825], [9.98, 6.447, 5.294], [8.789, 2.499, 12.957], [4.756, 4.007, 8.444], [8.35, 1.337, 10.3], [0.583, 4.335, 8.784], [7.182, 9.62, 9.985], [3.944, 8.632, 11.424], [0.914, 9.46, 9.033], [7.845, 2.907, 6.557], [1.174, 3.067, 11.968], [2.077, 10.438, 9.598], [8.814, 4.104, 6.036], [8.344, 1.584, 5.721], [6.611, 7.559, 8.353], [1.002, 4.284, 5.64], [5.262, 9.753, 6.712], [1.362, 9.98, 6.52], [8.335, 0.04, 6.244], [10.143, 5.045, 6.135], [9.287, 0.978, 13.214], [5.351, 8.254, 6.088], [5.767, 4.356, 12.408], [4.892, 0.095, 17.887], [2.798, 0.661, 8.347], [9.877, 4.888, 12.547], [7.372, 0.306, 11.075], [3.111, 1.265, 12.443], [9.176, 7.733, 5.933], [5.084, 4.227, 6.874], [10.095, 8.07, 7.229], [2.203, 3.553, 6.466], [0.196, 9.522, 7.585], [6.27, 3.27, 6.306], [4.989, 9.603, 8.299], [4.568, 1.76, 11.853], [9.394, 0.018, 7.499], [0.369, 0.833, 12.907], [4.526, 3.931, 9.988], [2.123, 1.965, 6.161], [3.318, 5.805, 11.928], [8.27, -0.019, 12.41], [5.153, 2.908, 12.862], [6.756, 10.362, 6.583], [8.835, 9.25, 5.315], [3.032, 7.337, 11.609], [5.848, 0.769, 11.541], [10.26, 2.956, 8.956], [2.582, 0.539, 6.748], [6.294, 7.138, 6.806], [3.15, 9.702, 10.533], [7.734, 7.048, 6.125], [5.881, 4.315, 10.787], [8.488, 3.824, 10.642], [8.597, 3.952, 12.264], [7.266, 4.603, 12.932], [1.964, 5.346, 12.652], [1.328, 1.016, 10.503], [10.331, 5.324, 7.737], [4.149, 2.419, 10.424], [0.73, 5.021, 10.243], [8.754, 2.679, 9.516], [4.679, 5.504, 12.795], [3.7, 4.014, 6.058], [6.005, 8.749, 9.29], [4.533, 4.422, 21.053], [1.352, 7.008, 23.919], [4.85, 0.325, 25.446], [-0.398, 0.638, 23.62], [4.849, 3.132, 25.384], [1.5, 4.481, 21.252], [8.353, 1.758, 23.914], [4.698, 0.461, 19.959], [1.387, 8.183, 19.729], [1.35, 0.325, 25.442], [3.061, 3.174, 21.328], [8.46, 9.827, 21.543], [4.853, 8.385, 25.392], [4.853, 7.009, 23.923], [9.136, 0.694, 14.826], [1.224, 1.978, 21.774], [3.103, 9.673, 25.018], [1.283, 7.184, 21.845], [-0.396, 9.675, 25.016], [3.774, 9.162, 19.569], [3.101, 0.639, 23.626], [8.352, 5.572, 25.444], [4.847, 5.571, 25.446], [6.606, 8.417, 23.441], [-0.299, 8.574, 21.285], [-0.398, 5.891, 23.624], [8.482, 0.764, 19.992], [3.992, 4.829, 16.361], [1.35, 5.571, 25.44], [3.101, 5.892, 23.624], [1.348, 3.132, 25.379], [6.601, 5.893, 23.631], [-0.106, 1.887, 19.703], [3.095, 3.161, 23.429], [-0.401, 4.421, 25.008], [4.896, 7.252, 21.758], [-0.399, 8.412, 23.438], [3.147, 6.551, 19.998], [-0.296, 3.37, 21.192], [3.098, 4.422, 25.01], [4.85, 1.757, 23.917], [8.331, 2.066, 21.74], [9.837, 7.03, 19.921], [6.603, 9.675, 25.022], [-0.395, 10.01, 19.819], [1.35, 1.757, 23.91], [6.605, 8.899, 21.449], [1.355, 8.383, 25.388], [8.35, 3.133, 25.383], [-0.403, 3.163, 23.426], [2.556, 8.432, 18.117], [5.063, 6.088, 19.989], [1.186, 6.034, 19.856], [5.534, 4.911, 18.38], [6.6, 3.166, 23.431], [6.602, 0.642, 23.632], [8.353, 8.384, 25.396], [6.226, 6.337, 15.714], [9.954, 2.236, 16.979], [6.6, 4.422, 25.015], [6.492, 3.134, 21.072], [3.087, 8.318, 21.3], [7.566, 2.921, 16.71], [8.356, 0.326, 25.443], [9.042, 3.885, 17.933], [1.513, 9.92, 21.459], [4.909, 1.942, 21.732], [2.912, 1.502, 20.088], [4.75, 9.777, 21.659], [3.11, 8.415, 23.436], [4.308, 7.295, 17.69], [8.353, 7.011, 23.924], [5.057, 0.249, 16.12], [2.941, 3.75, 18.777], [7.967, 2.864, 19.521], [1.21, 0.602, 20.031], [8.462, 1.386, 16.422], [1.485, 6.568, 17.741], [9.661, 5.072, 16.458], [9.042, 4.966, 21.386], [3.112, 9.068, 14.471], [4.594, 6.488, 16.065], [0.768, 6.778, 14.818], [1.686, 9.124, 13.579], [3.605, 7.186, 14.674], [6.725, 5.118, 20.887], [8.308, 7.414, 21.833], [3.606, 0.399, 14.953], [8.087, 5.596, 18.612], [0.121, 6.631, 16.386], [4.442, 3.518, 17.922], [2.371, 8.933, 16.21], [5.327, 2.47, 19.266], [4.298, 9.149, 12.928], [8.177, 6.188, 20.291], [9.64, 8.006, 16.708], [6.655, 0.82, 15.58], [6.631, 0.037, 20.078], [-0.015, 4.422, 19.249], [8.257, 0.377, 17.88], [1.763, -0.019, 18.472], [5.154, 9.029, 15.706], [4.459, 2.245, 16.689], [6.722, 7.472, 19.901]]}, "run_times": ["melt and quench of 2 cells with the learned potential PET-MAD, 64 runs (176 atoms): 2,081 to 5,469 s each on 4 vCPUs (AMD EPYC, Intel Xeon).", "r²SCAN relaxation, 127 runs (176 atoms): 154 to 815 s each on 16 vCPUs (AMD EPYC, Intel Xeon).", "HSE06 single point, 4 runs (176 atoms): 682 to 804 s each on 16 vCPUs (AMD EPYC, Intel Xeon)."]}